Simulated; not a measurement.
{"formula": "BaSnO3", "space_group": "Pm-3m", "property": "relaxed structure and formation energy", "method": {"name": "r²SCAN", "program": "dft", "known_error": "On oxides and halides in our tests, it missed measured formation enthalpies by 0.07 eV per atom and volumes by 1% on average. Its competing phases and elements may have used any of our builds. Put on one zero, their energies agreed within 0.13 meV per atom in nine of ten, but about one magnetic run in fifty ended in another state."}, "notes": ["A learned potential took the relaxation's first steps, and DFT finished it. No distortion of lower symmetry was looked for, except any that an order of spins or orbitals brings, so the crystal may be unstable against one.", "The values with spin–orbit coupling rest on a further run, with no atom moved. All the others leave it out.", "The hull is built from a list of measured and predicted phases of these elements, in the same method. Most of those were relaxed by a learned potential and then loosely by DFT, which in a few left the potential's cell as it was.", "The formation energy is relative to bcc Ba, grey Sn and O₂ molecules.", "The gap of an oxide of Zn, Cd, In or tetravalent Sn in r²SCAN is often half the real one."], "structure": {"cell": {"a": 4.131}, "sites": [["Ba", "1a", 0, 0, 0], ["Sn", "1b", 0.5, 0.5, 0.5], ["O", "3c", 0, 0.5, 0.5]], "relaxed_in": "r²SCAN", "before_relaxation": {"source": "a calculated one from the Open Quantum Materials Database", "space_group": "I4/mcm", "cell": {"a": 5.85, "c": 8.339}, "sites": [["Ba", "4b", 0, 0.5, 0.25], ["Sn", "4c", 0, 0, 0], ["O", "4a", 0, 0, 0.25], ["O", "8h", 0.2295, 0.7295, 0]]}}, "values": {"formation_energy_eV_per_atom": -2.463, "energy_above_hull_meV_per_atom": 0, "cohesive_energy_eV_per_atom": 5.23, "band_gap_eV": 1.56, "gap_is_direct": false, "least_direct_gap_eV": 2.04, "density_g_per_cm3": 7.16, "volume_Å3_per_atom": 14.1, "magnetic_order": "none", "formation_energy_with_spin_orbit_eV_per_atom": -2.458, "band_gap_with_spin_orbit_eV": 1.57, "least_direct_gap_with_spin_orbit_eV": 2.0, "dimensions_of_bonding": 3, "is_polar": false, "nearest_neighbours_Å": {"Sn–O": 2.07, "Ba–O": 2.92}, "neighbours": {"Ba": "12 O at 2.92 Å [BaO₁₂ cuboctahedron]", "Sn": "6 O at 2.07 Å [SnO₆ octahedron]", "O": "2 Sn at 2.07 Å (180° apart) and 4 Ba at 2.92 Å"}, "shortest_distances_of_other_pairs_Å": {"Ba–Sn": 3.58}, "lowest_mixture_of_other_formulas": [{"formula": "Ba4Sn3O10", "space_group": "I4/mmm", "share_of_atoms": 0.85, "formation_energy_eV_per_atom": -2.526, "structure_is_by_analogy": true}, {"formula": "SnO2", "space_group": "P4_2/mnm", "share_of_atoms": 0.15, "formation_energy_eV_per_atom": -1.869, "structure_is_from": "the Materials Project"}], "energy_above_that_mixture_meV_per_atom": -36}, "measured": ["Measured at an unlisted temperature: a = 4.108 Å (Megaw, Proceedings of the Physical Society, London 58, 133, 1946; COD 1538370). Cells that old were often given in kX units, and so may be 0.2% too short. The relaxed volume is 1.7% larger.", "The measured band gap is 3.17 eV, an indirect gap, at 5 K, by optical absorption, on a single crystal, taken here to be of the form with space group Pm-3m (Galazka et al., Journal of Physics: Condensed Matter, 2017).", "The measured least direct gap is 3.57 eV, an onset not corrected for exciton binding, at 300 K, by electron energy-loss spectroscopy, on a single crystal (Aggoune et al., arXiv:2105.07817, 2021).", "The measured electron mass is about 0.19 mₑ (quoted by Aggoune et al., arXiv:2105.07817, 2021).", "The measured bulk modulus is 176 GPa, at room temperature, by x-ray diffraction under pressure, on a powder (Phelan et al., Journal of Solid State Chemistry, 2018).", "The measured isotropic Young's modulus is 244 GPa, at 95% of the theoretical density, on a polycrystal (Maekawa et al., Journal of Alloys and Compounds, 2005).", "The measured longitudinal speed of sound is 6.37 km/s, at 95% of full density, at room temperature, by ultrasonic pulse-echo, on a polycrystal (Maekawa, thesis, 2008).", "The measured transverse speed of sound is 3.81 km/s, at 95% of the theoretical density, at room temperature, by ultrasonic pulse-echo, on a sintered polycrystal (Maekawa, thesis, 2008).", "The measured Debye temperature is 522 K, at 95% of full density, from the speeds of sound, on a polycrystal (Maekawa, thesis, 2008).", "The measured thermal conductivity of the lattice is 13.2 W/(m K), at 300 K, by the 3ω method, on a single crystal (quoted by Chen et al., The Journal of Physical Chemistry C, 2018).", "The measured electronic permittivity is about 4.3, for light of 0.75 eV, at room temperature, by spectroscopic ellipsometry, on a single crystal (Luo et al., arXiv:1204.4657, 2012).", "The measured quadrupole coupling of its O atoms is 6.1 MHz, for ¹⁷O, by nuclear magnetic resonance (quoted by Kinyanjui et al., Journal of Materials Chemistry A, 2016).", "A measured gap includes the effects of vibrations and of spin–orbit coupling, which usually narrow it, and an optical one is lower again by the exciton's binding. Where the gap is indirect, a value that isn't said to be direct or indirect may be the lowest direct gap.", "Measured: band gap 3.0 eV.", "Measured: band gap 3.1 eV (perovskite).", "Measured: band gap 2.95 eV (cubic perovskite, single crystal, optical transmission).", "Measured: density 7.232 g/cm³ (perovskite type, X-ray cell volume).", "Measured: density 7.24 g/cm³.", "Measured: density 7.23 g/cm³ (calculated from lattice parameter).", "Measured: smallest direct gap 3.1 eV (cubic perovskite, single crystal, optical transmission).", "Measured: smallest direct gap 3.5 eV (cubic perovskite, approximate).", "Measured: volume 13.87 Å³/atom (diffraction)."], "notes_on_the_results": {"notes": ["The crystal's relaxation began in space group I4/mcm with 10 atoms in the primitive cell, and ended within 0.03 Å of the higher symmetry of space group Pm-3m.", "Through its 12 O, Ba shares faces with 6 Ba and 8 Sn, and corners with 12 Ba. Through its 6 O, Sn shares faces with 8 Ba, and corners with 6 Sn (Sn–O–Sn 180°).", "No other structure of this formula was found to lie lower.", "The relaxed crystal is itself among the listed phases, one from the Materials Project, and the Materials Project or the COD lists a sample in its space group.", "No moments survive from a start with parallel spins.", "The band gap is indirect, from R to Γ. The least direct gap lies at Γ."]}, "run_times": {"relaxation_and_ground_state": ["The learned potential PET-MAD, first guess at the structure, which DFT may not use (10 atoms): 18 s on 4 vCPUs (AMD EPYC).", "r²SCAN single point, 4 runs: from 5 s (5 atoms, 9×9×9 k-mesh) to 9 s (5 atoms, 5×5×5 k-mesh) on 4 vCPUs, summing to 30 s.", "r²SCAN relaxation, 2 runs: 11 s (10 atoms, 75 k-points, 6 steps) and 12 s (5 atoms, 128 k-points, 2 steps) on 4 vCPUs.", "r²SCAN relaxation (10 atoms, 7×7×7 k-mesh, 2 steps): 12 s on 16 vCPUs (AMD EPYC).", "r²SCAN single point with band energies, 2 runs (5 atoms, 128 k-points): 5 s (bands at 4 k-points) and 6 s (bands at 49 k-points) on 4 vCPUs (AMD EPYC).", "r²SCAN+SOC single point with band energies (5 atoms, 5×5×5 k-mesh, bands at 8 k-points): 6 s on 4 vCPUs (AMD EPYC).", "Together these used 9.1 vCPU-minutes."]}}